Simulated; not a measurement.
{"material": "amorphous Al₀.₅B₀.₅O₀.₉₁N₀.₃₉ on 4H-SiC", "family": "amorphous insulators on GaN and silicon carbide", "design": {"channel": "4H-SiC", "host": "B", "guest": "Al", "share": 0.5, "nitrogen": 0.3}, "what": "one periodic stack of amorphous Al₀.₅B₀.₅O₀.₉₁N₀.₃₉ and 4H-SiC(0001), with two interfaces", "formula": "Al27B27C120H24N24O57Si120", "method": "Quenched from the melt with the learned potential PET-MAD, and partly relaxed in r²SCAN with the channel's inner planes held. The barriers use this stack's line-up, HSE06 edges for the channel, and dielectric-dependent PBE0 edges for the vibrating glass. The channel is two mirrored halves, whose backs are capped with hydrogen and face each other across a gap.", "check_against_measurements": {"summary": "Barriers for holes were compared with 18 photoemission values from three groups, mostly of simple oxides on GaN. A change of insulator within one group's values was 0.63 eV off, against 1.03 eV for predicting no change, but among the metal oxides alone it was hardly better than predicting no change. Barriers for electrons failed the same check (1.6 eV off, no better than no change), and oxynitrides, the interface's own dipole and the other properties are unchecked.", "properties": {"barrier for holes": {"bar": "missed, with an error in a change of 0.63 eV, where 0.5 was allowed and predicting no change gives 1.03", "least_change_taken_as_resolved": "0.65 eV"}}, "failed": {"barrier for electrons": "an error in a change of 1.63 eV, against a bar of 0.50 and 1.60 for predicting no change"}}, "known_limit": "Against 12 measured cases on GaN and SiC, ten of this method's conduction edges were within about 0.8 eV, as often high as low. MgO's was about 3 eV too low, and that of an oxide of Al and Ti 1.5 eV too high. So a change in the barrier for electrons between insulators was no better than predicting none.", "caveats": ["By our own rule, a cell is partly crystallised if its cations' strongest Bragg peak is over half a perfect crystal's. Glassy ones have 0.15 to 0.4 of it, and some lie between.", "The hybrid's gaps of these glasses can miss those of real films by about 2 eV either way. Silica's is 9.9 eV against a measured 8.9 (Afanas'ev and Stesmans, 2000), and MgO's barriers on GaN are 2.3 eV for holes and 0.1 for electrons, against a measured 1.2 and 2.8 (Supardan and colleagues, 2019)."], "against_photoemission": "This very pair wasn't compared. In the check's Al₂O₃ on 4H-SiC, the insulator's conduction edge over the channel's valence edge is 0.82 eV below one group's measured value, and the barrier for holes is 0.71 eV above one group's measured value. In the check's Al₂Hf₂O₇ on 4H-SiC, the insulator's conduction edge over the channel's valence edge is 0.24 eV below one group's measured value, and the barrier for holes is 1.01 eV above one group's measured value. Nitrogen moves the valence edge, and this design may miss by another amount.", "quench_ps": 13.8, "partly_crystallised": false, "strongest_bragg_peak_of_the_cations": 0.166, "barriers_ev": {"electrons": 1.036, "holes": 2.616}, "r2scan_gap_at_one_k_point_ev": 2.327, "largest_force_left_ev_angstrom": 0.046, "structure_from_learned_potential": {"lattice_angstrom": [[9.228, 5.328, 0.0], [-9.228, 5.328, 0.0], [0.0, 0.0, 45.443]], "sites_fractional": [["Si", 0.0178, 0.504, 0.6051], ["Si", 0.1613, 0.8321, 0.6029], ["Si", 0.9982, 0.9963, 0.6023], ["Si", 0.1665, 0.3225, 0.6038], ["Si", 0.3397, 0.6694, 0.6013], ["Si", 0.3352, 0.1723, 0.6028], ["Si", 0.5064, 0.505, 0.6034], ["Si", 0.6681, 0.8342, 0.6022], ["Si", 0.4975, 0.0005, 0.6042], ["Si", 0.6745, 0.3377, 0.6048], ["Si", 0.8382, 0.6685, 0.6039], ["Si", 0.8373, 0.1682, 0.6047], ["C", 0.1723, 0.6708, 0.5891], ["C", 0.3318, 0.001, 0.5908], ["C", 0.1668, 0.1621, 0.5882], ["C", 0.3335, 0.4962, 0.5901], ["C", 0.5028, 0.8372, 0.5884], ["C", 0.5064, 0.3363, 0.5899], ["C", 0.6721, 0.6688, 0.5889], ["C", 0.8341, 0.0017, 0.5894], ["C", 0.6676, 0.1667, 0.5914], ["C", 0.8432, 0.5016, 0.5911], ["C", 0.9994, 0.8322, 0.5881], ["C", 0.0042, 0.3325, 0.59], ["Si", 0.1668, 0.667, 0.5477], ["Si", 0.3327, 0.9999, 0.5481], ["Si", 0.1665, 0.166, 0.5473], ["Si", 0.3329, 0.4987, 0.5481], ["Si", 0.5005, 0.8345, 0.5473], ["Si", 0.5016, 0.3341, 0.5481], ["Si", 0.6679, 0.667, 0.5477], ["Si", 0.8333, 0.0005, 0.5478], ["Si", 0.6669, 0.1666, 0.5486], ["Si", 0.8353, 0.5001, 0.5487], ["Si", 0.9995, 0.8329, 0.5473], ["Si", 0.0008, 0.3333, 0.5482], ["C", 0.1667, 0.5, 0.5339], ["C", 0.3333, 0.8333, 0.5339], ["C", 0.1667, 1.0, 0.5339], ["C", 0.3333, 0.3333, 0.5339], ["C", 0.5, 0.6667, 0.5339], ["C", 0.5, 0.1667, 0.5339], ["C", 0.6667, 0.5, 0.5339], ["C", 0.8333, 0.8333, 0.5339], ["C", 0.6667, 1.0, 0.5339], ["C", 0.8333, 0.3333, 0.5339], ["C", 0.0, 0.6667, 0.5339], ["C", 0.0, 0.1667, 0.5339], ["Si", 0.1667, 0.5, 0.4922], ["Si", 0.3333, 0.8333, 0.4922], ["Si", 0.1667, 1.0, 0.4922], ["Si", 0.3333, 0.3333, 0.4922], ["Si", 0.5, 0.6667, 0.4922], ["Si", 0.5, 0.1667, 0.4922], ["Si", 0.6667, 0.5, 0.4922], ["Si", 0.8333, 0.8333, 0.4922], ["Si", 0.6667, 1.0, 0.4922], ["Si", 0.8333, 0.3333, 0.4922], ["Si", 0.0, 0.6667, 0.4922], ["Si", 0.0, 0.1667, 0.4922], ["C", 0.1667, 0.6667, 0.4784], ["C", 0.3333, 0.0, 0.4784], ["C", 0.1667, 0.1667, 0.4784], ["C", 0.3333, 0.5, 0.4784], ["C", 0.5, 0.8333, 0.4784], ["C", 0.5, 0.3333, 0.4784], ["C", 0.6667, 0.6667, 0.4784], ["C", 0.8333, 0.0, 0.4784], ["C", 0.6667, 0.1667, 0.4784], ["C", 0.8333, 0.5, 0.4784], ["C", 0.0, 0.8333, 0.4784], ["C", 0.0, 0.3333, 0.4784], ["Si", 0.1667, 0.6667, 0.4368], ["Si", 0.3333, 0.0, 0.4368], ["Si", 0.1667, 0.1667, 0.4368], ["Si", 0.3333, 0.5, 0.4368], ["Si", 0.5, 0.8333, 0.4368], ["Si", 0.5, 0.3333, 0.4368], ["Si", 0.6667, 0.6667, 0.4368], ["Si", 0.8333, 0.0, 0.4368], ["Si", 0.6667, 0.1667, 0.4368], ["Si", 0.8333, 0.5, 0.4368], ["Si", 0.0, 0.8333, 0.4368], ["Si", 0.0, 0.3333, 0.4368], ["C", 1.0, 0.5, 0.4231], ["C", 0.1667, 0.8333, 0.4231], ["C", 0.0, 0.0, 0.4231], ["C", 0.1667, 0.3333, 0.4231], ["C", 0.3333, 0.6667, 0.4231], ["C", 0.3333, 0.1667, 0.4231], ["C", 0.5, 0.5, 0.4231], ["C", 0.6667, 0.8333, 0.4231], ["C", 0.5, 1.0, 0.4231], ["C", 0.6667, 0.3333, 0.4231], ["C", 0.8333, 0.6667, 0.4231], ["C", 0.8333, 0.1667, 0.4231], ["Si", 1.0, 0.5, 0.3814], ["Si", 0.1667, 0.8333, 0.3814], ["Si", 0.0, 0.0, 0.3814], ["Si", 0.1667, 0.3333, 0.3814], ["Si", 0.3333, 0.6667, 0.3814], ["Si", 0.3333, 0.1667, 0.3814], ["Si", 0.5, 0.5, 0.3814], ["Si", 0.6667, 0.8333, 0.3814], ["Si", 0.5, 1.0, 0.3814], ["Si", 0.6667, 0.3333, 0.3814], ["Si", 0.8333, 0.6667, 0.3814], ["Si", 0.8333, 0.1667, 0.3814], ["C", 0.1667, 0.6667, 0.3675], ["C", 0.3333, 0.0, 0.3675], ["C", 0.1667, 0.1667, 0.3675], ["C", 0.3333, 0.5, 0.3675], ["C", 0.5, 0.8333, 0.3675], ["C", 0.5, 0.3333, 0.3675], ["C", 0.6667, 0.6667, 0.3675], ["C", 0.8333, 0.0, 0.3675], ["C", 0.6667, 0.1667, 0.3675], ["C", 0.8333, 0.5, 0.3675], ["C", 0.0, 0.8333, 0.3675], ["C", 0.0, 0.3333, 0.3675], ["H", 0.1667, 0.6667, 0.344], ["H", 0.3333, 0.0, 0.344], ["H", 0.1667, 0.1667, 0.344], ["H", 0.3333, 0.5, 0.344], ["H", 0.5, 0.8333, 0.344], ["H", 0.5, 0.3333, 0.344], ["H", 0.6667, 0.6667, 0.344], ["H", 0.8333, 0.0, 0.344], ["H", 0.6667, 0.1667, 0.344], ["H", 0.8333, 0.5, 0.344], ["H", 0.0, 0.8333, 0.344], ["H", 0.0, 0.3333, 0.344], ["Si", 0.9879, 0.4874, 0.001], ["Si", 0.1668, 0.8352, 0.9989], ["Si", 0.0053, 0.0068, 0.0001], ["Si", 0.1607, 0.3268, 0.999], ["Si", 0.3284, 0.6642, 0.9977], ["Si", 0.3388, 0.1688, 0.0011], ["Si", 0.4948, 0.4999, 0.0004], ["Si", 0.6639, 0.8397, 0.0023], ["Si", 0.4961, 0.999, 0.0016], ["Si", 0.6669, 0.3388, 0.0014], ["Si", 0.8287, 0.6737, 0.9984], ["Si", 0.8334, 0.1671, 0.9999], ["C", 0.1615, 0.6631, 0.0115], ["C", 0.3307, 0.9983, 0.0147], ["C", 0.1705, 0.1684, 0.0143], ["C", 0.3272, 0.4984, 0.0125], ["C", 0.4935, 0.8302, 0.0144], ["C", 0.5017, 0.3379, 0.0147], ["C", 0.6636, 0.6702, 0.0138], ["C", 0.8346, 0.0016, 0.0142], ["C", 0.6665, 0.1699, 0.0137], ["C", 0.8311, 0.5072, 0.0137], ["C", 0.9987, 0.8351, 0.0121], ["C", 0.9992, 0.3291, 0.0153], ["Si", 0.1663, 0.6661, 0.0545], ["Si", 0.3325, 0.9994, 0.0557], ["Si", 0.1673, 0.1673, 0.0555], ["Si", 0.3317, 0.4998, 0.0548], ["Si", 0.4981, 0.8319, 0.0557], ["Si", 0.5004, 0.3342, 0.0558], ["Si", 0.6665, 0.6672, 0.0555], ["Si", 0.8341, 0.0006, 0.0556], ["Si", 0.667, 0.1676, 0.0554], ["Si", 0.8329, 0.5019, 0.0554], ["Si", 0.9997, 0.8335, 0.0548], ["Si", 0.0001, 0.3322, 0.0558], ["C", 0.1667, 0.5, 0.0691], ["C", 0.3333, 0.8333, 0.0691], ["C", 0.1667, 1.0, 0.0691], ["C", 0.3333, 0.3333, 0.0691], ["C", 0.5, 0.6667, 0.0691], ["C", 0.5, 0.1667, 0.0691], ["C", 0.6667, 0.5, 0.0691], ["C", 0.8333, 0.8333, 0.0691], ["C", 0.6667, 1.0, 0.0691], ["C", 0.8333, 0.3333, 0.0691], ["C", 0.0, 0.6667, 0.0691], ["C", 0.0, 0.1667, 0.0691], ["Si", 0.1667, 0.5, 0.1108], ["Si", 0.3333, 0.8333, 0.1108], ["Si", 0.1667, 1.0, 0.1108], ["Si", 0.3333, 0.3333, 0.1108], ["Si", 0.5, 0.6667, 0.1108], ["Si", 0.5, 0.1667, 0.1108], ["Si", 0.6667, 0.5, 0.1108], ["Si", 0.8333, 0.8333, 0.1108], ["Si", 0.6667, 1.0, 0.1108], ["Si", 0.8333, 0.3333, 0.1108], ["Si", 0.0, 0.6667, 0.1108], ["Si", 0.0, 0.1667, 0.1108], ["C", 0.1667, 0.6667, 0.1247], ["C", 0.3333, 0.0, 0.1247], ["C", 0.1667, 0.1667, 0.1247], ["C", 0.3333, 0.5, 0.1247], ["C", 0.5, 0.8333, 0.1247], ["C", 0.5, 0.3333, 0.1247], ["C", 0.6667, 0.6667, 0.1247], ["C", 0.8333, 0.0, 0.1247], ["C", 0.6667, 0.1667, 0.1247], ["C", 0.8333, 0.5, 0.1247], ["C", 0.0, 0.8333, 0.1247], ["C", 0.0, 0.3333, 0.1247], ["Si", 0.1667, 0.6667, 0.1662], ["Si", 0.3333, 0.0, 0.1662], ["Si", 0.1667, 0.1667, 0.1662], ["Si", 0.3333, 0.5, 0.1662], ["Si", 0.5, 0.8333, 0.1662], ["Si", 0.5, 0.3333, 0.1662], ["Si", 0.6667, 0.6667, 0.1662], ["Si", 0.8333, 0.0, 0.1662], ["Si", 0.6667, 0.1667, 0.1662], ["Si", 0.8333, 0.5, 0.1662], ["Si", 0.0, 0.8333, 0.1662], ["Si", 0.0, 0.3333, 0.1662], ["C", 1.0, 0.5, 0.18], ["C", 0.1667, 0.8333, 0.18], ["C", 0.0, 0.0, 0.18], ["C", 0.1667, 0.3333, 0.18], ["C", 0.3333, 0.6667, 0.18], ["C", 0.3333, 0.1667, 0.18], ["C", 0.5, 0.5, 0.18], ["C", 0.6667, 0.8333, 0.18], ["C", 0.5, 1.0, 0.18], ["C", 0.6667, 0.3333, 0.18], ["C", 0.8333, 0.6667, 0.18], ["C", 0.8333, 0.1667, 0.18], ["Si", 1.0, 0.5, 0.2216], ["Si", 0.1667, 0.8333, 0.2216], ["Si", 0.0, 0.0, 0.2216], ["Si", 0.1667, 0.3333, 0.2216], ["Si", 0.3333, 0.6667, 0.2216], ["Si", 0.3333, 0.1667, 0.2216], ["Si", 0.5, 0.5, 0.2216], ["Si", 0.6667, 0.8333, 0.2216], ["Si", 0.5, 1.0, 0.2216], ["Si", 0.6667, 0.3333, 0.2216], ["Si", 0.8333, 0.6667, 0.2216], ["Si", 0.8333, 0.1667, 0.2216], ["C", 0.1667, 0.6667, 0.2355], ["C", 0.3333, 0.0, 0.2355], ["C", 0.1667, 0.1667, 0.2355], ["C", 0.3333, 0.5, 0.2355], ["C", 0.5, 0.8333, 0.2355], ["C", 0.5, 0.3333, 0.2355], ["C", 0.6667, 0.6667, 0.2355], ["C", 0.8333, 0.0, 0.2355], ["C", 0.6667, 0.1667, 0.2355], ["C", 0.8333, 0.5, 0.2355], ["C", 0.0, 0.8333, 0.2355], ["C", 0.0, 0.3333, 0.2355], ["H", 0.1667, 0.6667, 0.2591], ["H", 0.3333, 0.0, 0.2591], ["H", 0.1667, 0.1667, 0.2591], ["H", 0.3333, 0.5, 0.2591], ["H", 0.5, 0.8333, 0.2591], ["H", 0.5, 0.3333, 0.2591], ["H", 0.6667, 0.6667, 0.2591], ["H", 0.8333, 0.0, 0.2591], ["H", 0.6667, 0.1667, 0.2591], ["H", 0.8333, 0.5, 0.2591], ["H", 0.0, 0.8333, 0.2591], ["H", 0.0, 0.3333, 0.2591], ["N", 0.8633, 0.5148, 0.9251], ["N", 0.1334, 0.3001, 0.9613], ["O", 0.3285, 0.957, 0.7642], ["N", 0.4232, 0.8267, 0.8559], ["O", 0.6405, 0.4586, 0.6812], ["N", 0.3204, 0.3042, 0.6843], ["O", 0.0055, 0.2985, 0.9048], ["Al", 0.0441, 0.0814, 0.6688], ["Al", 0.7647, 0.6987, 0.8483], ["N", 0.8568, 0.0042, 0.8097], ["Al", 0.5078, 0.2204, 0.9413], ["O", 0.4296, 0.1037, 0.8166], ["Al", 0.1851, 0.8809, 0.6951], ["O", 0.6679, 0.7988, 0.8548], ["N", 0.0782, 0.5299, 0.7364], ["N", 0.387, 0.9889, 0.6931], ["Al", 0.009, 0.1644, 0.8291], ["B", 0.746, 0.3128, 0.7125], ["B", 0.0526, 0.2077, 0.8976], ["B", 0.1828, 0.9292, 0.7579], ["B", 0.9917, 0.727, 0.654], ["Al", 0.4857, 0.3216, 0.7022], ["Al", 0.35, 0.2064, 0.8217], ["B", 0.7316, 0.7663, 0.7195], ["O", 0.5016, 0.0615, 0.8806], ["B", 0.678, 0.7065, 0.7719], ["O", 0.1352, 0.094, 0.8249], ["B", 0.5012, 0.7846, 0.6503], ["N", 0.3715, 0.7073, 0.9055], ["O", 0.6513, 0.7716, 0.7471], ["O", 0.6923, 0.3464, 0.641], ["O", 0.522, 0.8731, 0.6762], ["N", 0.0507, 0.7646, 0.9166], ["O", 0.5511, 0.9031, 0.7917], ["Al", 0.4114, 0.9545, 0.7991], ["B", 0.4568, 0.9602, 0.6692], ["Al", 0.6569, 0.0128, 0.948], ["B", 0.1766, 0.8735, 0.9337], ["Al", 0.0163, 0.3273, 0.657], ["O", 0.8722, 0.806, 0.7273], ["O", 0.3146, 0.2094, 0.8602], ["O", 0.8023, 0.6869, 0.9613], ["B", 0.2827, 0.2764, 0.6546], ["Al", 0.969, 0.9124, 0.8038], ["N", 0.3574, 0.6898, 0.6392], ["Al", 0.0033, 0.0059, 0.7252], ["Al", 0.6684, 0.9188, 0.8238], ["O", 0.1266, 0.8128, 0.6392], ["Al", 0.6705, 0.6217, 0.6619], ["N", 0.8311, 0.4013, 0.6884], ["N", 0.6442, 0.8278, 0.6396], ["O", 0.1278, 0.5782, 0.9284], ["O", 0.5014, 0.5166, 0.9648], ["Al", 0.0442, 0.7882, 0.8723], ["B", 0.8996, 0.1226, 0.7856], ["Al", 0.0349, 0.3746, 0.9406], ["O", 0.2802, 0.4843, 0.7443], ["N", 0.3347, 0.7328, 0.7485], ["O", 0.0289, 0.03, 0.9641], ["O", 0.1453, 0.9846, 0.874], ["B", 0.2211, 0.6183, 0.6551], ["N", 0.1813, 0.7269, 0.8668], ["N", 0.3997, 0.3719, 0.8025], ["B", 0.2728, 0.8196, 0.7468], ["B", 0.5907, 0.0666, 0.9031], ["O", 0.1009, 0.1961, 0.7338], ["Al", 0.535, 0.8564, 0.7523], ["N", 0.0728, 0.5131, 0.6426], ["O", 0.8376, 0.3161, 0.7369], ["O", 0.8572, 0.0917, 0.7576], ["B", 0.8228, 0.4307, 0.9508], ["O", 0.6289, 0.1553, 0.9261], ["Al", 0.9465, 0.7359, 0.7535], ["O", 0.6754, 0.3559, 0.9633], ["O", 0.3695, 0.1793, 0.9666], ["B", 0.9343, 0.4701, 0.7455], ["B", 0.0181, 0.6169, 0.9229], ["Al", 0.574, 0.7806, 0.8911], ["O", 0.3341, 0.1986, 0.6385], ["O", 0.8476, 0.6803, 0.8796], ["O", 0.5212, 0.5217, 0.6385], ["O", 0.258, 0.8015, 0.8135], ["O", 0.333, 0.6644, 0.9604], ["O", 0.5494, 0.6037, 0.7844], ["B", 0.5293, 0.4997, 0.8098], ["B", 0.2858, 0.6565, 0.9319], ["O", 0.0618, 0.3498, 0.6958], ["B", 0.5145, 0.0709, 0.7138], ["O", 0.8198, 0.1369, 0.9643], ["O", 0.857, 0.1842, 0.6407], ["O", 0.8735, 0.5471, 0.7558], ["O", 0.0928, 0.1403, 0.918], ["Al", 0.7223, 0.9143, 0.6761], ["N", 0.889, 0.0525, 0.6957], ["N", 0.5887, 0.2266, 0.7125], ["O", 0.6466, 0.0479, 0.8433], ["O", 0.9462, 0.8009, 0.8341], ["O", 0.4768, 0.0066, 0.6406], ["O", 0.2927, 0.9853, 0.9214], ["O", 0.5718, 0.0022, 0.7303], ["O", 0.427, 0.3679, 0.7349], ["O", 0.1719, 0.8398, 0.9633], ["Al", 0.9359, 0.2088, 0.7243], ["O", 0.6284, 0.5456, 0.8308], ["O", 0.5027, 0.992, 0.9664], ["O", 0.0231, 0.7096, 0.6834], ["N", 0.9328, 0.4216, 0.9667], ["O", 0.9964, 0.2556, 0.7985], ["O", 0.6541, 0.8451, 0.9649], ["O", 0.4603, 0.2686, 0.9097], ["O", 0.1087, 0.9965, 0.6946], ["Al", 0.3934, 0.4361, 0.7657], ["B", 0.2265, 0.5825, 0.7429], ["B", 0.7256, 0.4045, 0.6684], ["Al", 0.6323, 0.6795, 0.9513], ["Al", 0.3369, 0.1131, 0.8923], ["B", 0.1639, 0.1039, 0.8576], ["O", 0.2229, 0.6392, 0.6845], ["N", 0.1447, 0.8172, 0.7353], ["Al", 0.0356, 0.5372, 0.6943], ["B", 0.0896, 0.1593, 0.9486], ["O", 0.0612, 0.1702, 0.8671], ["B", 0.2752, 0.7793, 0.8415], ["B", 0.5206, 0.9813, 0.8576], ["O", 0.808, 0.7376, 0.7818], ["O", 0.6674, 0.7091, 0.9139], ["N", 0.8493, 0.6722, 0.6423], ["N", 0.6685, 0.7336, 0.6928], ["O", 0.6371, 0.9633, 0.9073], ["Al", 0.2358, 0.3468, 0.7142], ["N", 0.0702, 0.9422, 0.7694], ["Al", 0.8358, 0.6735, 0.9183], ["O", 0.9843, 0.9802, 0.6377], ["N", 0.1573, 0.2856, 0.6426], ["B", 0.3139, 0.7459, 0.8805]]}, "structure_after_r2scan": {"lattice_angstrom": [[9.228, 5.328, 0.0], [-9.228, 5.328, 0.0], [0.0, 0.0, 45.443]], "sites_fractional": [["Si", 0.0137, 0.5013, 0.6051], ["Si", 0.159, 0.8296, 0.6033], ["Si", 0.0032, 0.0007, 0.6041], ["Si", 0.1727, 0.3298, 0.6015], ["Si", 0.3381, 0.6679, 0.6011], ["Si", 0.3359, 0.1721, 0.6016], ["Si", 0.5044, 0.5032, 0.6024], ["Si", 0.6667, 0.8328, 0.6024], ["Si", 0.4955, 0.999, 0.6045], ["Si", 0.6724, 0.3354, 0.6041], ["Si", 0.8352, 0.6672, 0.6039], ["Si", 0.8372, 0.1672, 0.6043], ["C", 0.1702, 0.6691, 0.5893], ["C", 0.3301, 0.9989, 0.5908], ["C", 0.1676, 0.1634, 0.5876], ["C", 0.3364, 0.5001, 0.5884], ["C", 0.5018, 0.837, 0.5886], ["C", 0.5065, 0.3358, 0.5891], ["C", 0.6707, 0.6681, 0.5887], ["C", 0.8357, 0.0005, 0.5903], ["C", 0.6665, 0.1649, 0.5913], ["C", 0.841, 0.5008, 0.5911], ["C", 0.9985, 0.8334, 0.589], ["C", 0.0037, 0.3329, 0.5894], ["Si", 0.1665, 0.6667, 0.5477], ["Si", 0.3321, 0.9992, 0.5482], ["Si", 0.1661, 0.1655, 0.5471], ["Si", 0.3338, 0.4998, 0.5473], ["Si", 0.5003, 0.8345, 0.5475], ["Si", 0.5016, 0.3341, 0.5477], ["Si", 0.6679, 0.667, 0.5476], ["Si", 0.834, 0.0001, 0.5482], ["Si", 0.6663, 0.1659, 0.5485], ["Si", 0.8351, 0.5001, 0.5486], ["Si", 0.9993, 0.8335, 0.5478], ["Si", 0.0004, 0.3334, 0.5479], ["C", 0.1667, 0.5, 0.5339], ["C", 0.3333, 0.8333, 0.5339], ["C", 0.1667, 1.0, 0.5339], ["C", 0.3333, 0.3333, 0.5339], ["C", 0.5, 0.6667, 0.5339], ["C", 0.5, 0.1667, 0.5339], ["C", 0.6667, 0.5, 0.5339], ["C", 0.8333, 0.8333, 0.5339], ["C", 0.6667, 1.0, 0.5339], ["C", 0.8333, 0.3333, 0.5339], ["C", 0.0, 0.6667, 0.5339], ["C", 0.0, 0.1667, 0.5339], ["Si", 0.1667, 0.5, 0.4922], ["Si", 0.3333, 0.8333, 0.4922], ["Si", 0.1667, 1.0, 0.4922], ["Si", 0.3333, 0.3333, 0.4922], ["Si", 0.5, 0.6667, 0.4922], ["Si", 0.5, 0.1667, 0.4922], ["Si", 0.6667, 0.5, 0.4922], ["Si", 0.8333, 0.8333, 0.4922], ["Si", 0.6667, 1.0, 0.4922], ["Si", 0.8333, 0.3333, 0.4922], ["Si", 0.0, 0.6667, 0.4922], ["Si", 0.0, 0.1667, 0.4922], ["C", 0.1667, 0.6667, 0.4784], ["C", 0.3333, 0.0, 0.4784], ["C", 0.1667, 0.1667, 0.4784], ["C", 0.3333, 0.5, 0.4784], ["C", 0.5, 0.8333, 0.4784], ["C", 0.5, 0.3333, 0.4784], ["C", 0.6667, 0.6667, 0.4784], ["C", 0.8333, 0.0, 0.4784], ["C", 0.6667, 0.1667, 0.4784], ["C", 0.8333, 0.5, 0.4784], ["C", 0.0, 0.8333, 0.4784], ["C", 0.0, 0.3333, 0.4784], ["Si", 0.1667, 0.6667, 0.4368], ["Si", 0.3333, 0.0, 0.4368], ["Si", 0.1667, 0.1667, 0.4368], ["Si", 0.3333, 0.5, 0.4368], ["Si", 0.5, 0.8333, 0.4368], ["Si", 0.5, 0.3333, 0.4368], ["Si", 0.6667, 0.6667, 0.4368], ["Si", 0.8333, 0.0, 0.4368], ["Si", 0.6667, 0.1667, 0.4368], ["Si", 0.8333, 0.5, 0.4368], ["Si", 0.0, 0.8333, 0.4368], ["Si", 0.0, 0.3333, 0.4368], ["C", 1.0, 0.5, 0.4231], ["C", 0.1667, 0.8333, 0.4231], ["C", 0.0, 0.0, 0.4231], ["C", 0.1667, 0.3333, 0.4231], ["C", 0.3333, 0.6667, 0.4231], ["C", 0.3333, 0.1667, 0.4231], ["C", 0.5, 0.5, 0.4231], ["C", 0.6667, 0.8333, 0.4231], ["C", 0.5, 1.0, 0.4231], ["C", 0.6667, 0.3333, 0.4231], ["C", 0.8333, 0.6667, 0.4231], ["C", 0.8333, 0.1667, 0.4231], ["Si", 1.0, 0.5, 0.3814], ["Si", 0.1667, 0.8333, 0.3814], ["Si", 0.0, 0.0, 0.3814], ["Si", 0.1667, 0.3333, 0.3814], ["Si", 0.3333, 0.6667, 0.3814], ["Si", 0.3333, 0.1667, 0.3814], ["Si", 0.5, 0.5, 0.3814], ["Si", 0.6667, 0.8333, 0.3814], ["Si", 0.5, 1.0, 0.3814], ["Si", 0.6667, 0.3333, 0.3814], ["Si", 0.8333, 0.6667, 0.3814], ["Si", 0.8333, 0.1667, 0.3814], ["C", 0.1667, 0.6667, 0.3675], ["C", 0.3333, 0.0, 0.3675], ["C", 0.1667, 0.1667, 0.3675], ["C", 0.3333, 0.5, 0.3675], ["C", 0.5, 0.8333, 0.3675], ["C", 0.5, 0.3333, 0.3675], ["C", 0.6667, 0.6667, 0.3675], ["C", 0.8333, 0.0, 0.3675], ["C", 0.6667, 0.1667, 0.3675], ["C", 0.8333, 0.5, 0.3675], ["C", 0.0, 0.8333, 0.3675], ["C", 0.0, 0.3333, 0.3675], ["H", 0.1667, 0.6667, 0.344], ["H", 0.3333, 0.0, 0.344], ["H", 0.1667, 0.1667, 0.344], ["H", 0.3333, 0.5, 0.344], ["H", 0.5, 0.8333, 0.344], ["H", 0.5, 0.3333, 0.344], ["H", 0.6667, 0.6667, 0.344], ["H", 0.8333, 0.0, 0.344], ["H", 0.6667, 0.1667, 0.344], ["H", 0.8333, 0.5, 0.344], ["H", 0.0, 0.8333, 0.344], ["H", 0.0, 0.3333, 0.344], ["Si", 0.9874, 0.4862, 0.0008], ["Si", 0.1648, 0.8329, 0.9988], ["Si", 0.0045, 0.0052, 0.9999], ["Si", 0.16, 0.3255, 0.9987], ["Si", 0.3274, 0.6631, 0.9973], ["Si", 0.3379, 0.1671, 0.0006], ["Si", 0.4936, 0.4974, 0.0003], ["Si", 0.6633, 0.839, 0.0023], ["Si", 0.4948, 0.9973, 0.0014], ["Si", 0.6655, 0.3363, 0.0013], ["Si", 0.8284, 0.6712, 0.9987], ["Si", 0.8318, 0.1659, 0.9997], ["C", 0.1609, 0.6622, 0.0115], ["C", 0.3294, 0.9967, 0.0144], ["C", 0.17, 0.1672, 0.014], ["C", 0.3266, 0.4975, 0.0122], ["C", 0.4928, 0.8291, 0.0142], ["C", 0.5006, 0.336, 0.0146], ["C", 0.6629, 0.6688, 0.0135], ["C", 0.8343, 0.0008, 0.014], ["C", 0.6652, 0.1681, 0.0137], ["C", 0.83, 0.5051, 0.0136], ["C", 0.9978, 0.8339, 0.0121], ["C", 0.9986, 0.3281, 0.015], ["Si", 0.1662, 0.6657, 0.0544], ["Si", 0.3323, 0.9991, 0.0555], ["Si", 0.1674, 0.1671, 0.0553], ["Si", 0.3314, 0.4994, 0.0547], ["Si", 0.4977, 0.8315, 0.0556], ["Si", 0.5002, 0.3339, 0.0558], ["Si", 0.6662, 0.667, 0.0554], ["Si", 0.8342, 0.0005, 0.0555], ["Si", 0.6667, 0.1673, 0.0554], ["Si", 0.8327, 0.5015, 0.0554], ["Si", 0.9995, 0.8333, 0.0548], ["Si", 0.0001, 0.3319, 0.0557], ["C", 0.1667, 0.5, 0.0691], ["C", 0.3333, 0.8333, 0.0691], ["C", 0.1667, 1.0, 0.0691], ["C", 0.3333, 0.3333, 0.0691], ["C", 0.5, 0.6667, 0.0691], ["C", 0.5, 0.1667, 0.0691], ["C", 0.6667, 0.5, 0.0691], ["C", 0.8333, 0.8333, 0.0691], ["C", 0.6667, 1.0, 0.0691], ["C", 0.8333, 0.3333, 0.0691], ["C", 0.0, 0.6667, 0.0691], ["C", 0.0, 0.1667, 0.0691], ["Si", 0.1667, 0.5, 0.1108], ["Si", 0.3333, 0.8333, 0.1108], ["Si", 0.1667, 1.0, 0.1108], ["Si", 0.3333, 0.3333, 0.1108], ["Si", 0.5, 0.6667, 0.1108], ["Si", 0.5, 0.1667, 0.1108], ["Si", 0.6667, 0.5, 0.1108], ["Si", 0.8333, 0.8333, 0.1108], ["Si", 0.6667, 1.0, 0.1108], ["Si", 0.8333, 0.3333, 0.1108], ["Si", 0.0, 0.6667, 0.1108], ["Si", 0.0, 0.1667, 0.1108], ["C", 0.1667, 0.6667, 0.1247], ["C", 0.3333, 0.0, 0.1247], ["C", 0.1667, 0.1667, 0.1247], ["C", 0.3333, 0.5, 0.1247], ["C", 0.5, 0.8333, 0.1247], ["C", 0.5, 0.3333, 0.1247], ["C", 0.6667, 0.6667, 0.1247], ["C", 0.8333, 0.0, 0.1247], ["C", 0.6667, 0.1667, 0.1247], ["C", 0.8333, 0.5, 0.1247], ["C", 0.0, 0.8333, 0.1247], ["C", 0.0, 0.3333, 0.1247], ["Si", 0.1667, 0.6667, 0.1662], ["Si", 0.3333, 0.0, 0.1662], ["Si", 0.1667, 0.1667, 0.1662], ["Si", 0.3333, 0.5, 0.1662], ["Si", 0.5, 0.8333, 0.1662], ["Si", 0.5, 0.3333, 0.1662], ["Si", 0.6667, 0.6667, 0.1662], ["Si", 0.8333, 0.0, 0.1662], ["Si", 0.6667, 0.1667, 0.1662], ["Si", 0.8333, 0.5, 0.1662], ["Si", 0.0, 0.8333, 0.1662], ["Si", 0.0, 0.3333, 0.1662], ["C", 1.0, 0.5, 0.18], ["C", 0.1667, 0.8333, 0.18], ["C", 0.0, 0.0, 0.18], ["C", 0.1667, 0.3333, 0.18], ["C", 0.3333, 0.6667, 0.18], ["C", 0.3333, 0.1667, 0.18], ["C", 0.5, 0.5, 0.18], ["C", 0.6667, 0.8333, 0.18], ["C", 0.5, 1.0, 0.18], ["C", 0.6667, 0.3333, 0.18], ["C", 0.8333, 0.6667, 0.18], ["C", 0.8333, 0.1667, 0.18], ["Si", 1.0, 0.5, 0.2216], ["Si", 0.1667, 0.8333, 0.2216], ["Si", 0.0, 0.0, 0.2216], ["Si", 0.1667, 0.3333, 0.2216], ["Si", 0.3333, 0.6667, 0.2216], ["Si", 0.3333, 0.1667, 0.2216], ["Si", 0.5, 0.5, 0.2216], ["Si", 0.6667, 0.8333, 0.2216], ["Si", 0.5, 1.0, 0.2216], ["Si", 0.6667, 0.3333, 0.2216], ["Si", 0.8333, 0.6667, 0.2216], ["Si", 0.8333, 0.1667, 0.2216], ["C", 0.1667, 0.6667, 0.2355], ["C", 0.3333, 0.0, 0.2355], ["C", 0.1667, 0.1667, 0.2355], ["C", 0.3333, 0.5, 0.2355], ["C", 0.5, 0.8333, 0.2355], ["C", 0.5, 0.3333, 0.2355], ["C", 0.6667, 0.6667, 0.2355], ["C", 0.8333, 0.0, 0.2355], ["C", 0.6667, 0.1667, 0.2355], ["C", 0.8333, 0.5, 0.2355], ["C", 0.0, 0.8333, 0.2355], ["C", 0.0, 0.3333, 0.2355], ["H", 0.1667, 0.6667, 0.2591], ["H", 0.3333, 0.0, 0.2591], ["H", 0.1667, 0.1667, 0.2591], ["H", 0.3333, 0.5, 0.2591], ["H", 0.5, 0.8333, 0.2591], ["H", 0.5, 0.3333, 0.2591], ["H", 0.6667, 0.6667, 0.2591], ["H", 0.8333, 0.0, 0.2591], ["H", 0.6667, 0.1667, 0.2591], ["H", 0.8333, 0.5, 0.2591], ["H", 0.0, 0.8333, 0.2591], ["H", 0.0, 0.3333, 0.2591], ["N", 0.8568, 0.5031, 0.9242], ["N", 0.1317, 0.2969, 0.9608], ["O", 0.3052, 0.9309, 0.7647], ["N", 0.4035, 0.8183, 0.8534], ["O", 0.6089, 0.427, 0.68], ["N", 0.2665, 0.2413, 0.6832], ["O", 0.9901, 0.2829, 0.905], ["Al", 0.0554, 0.0626, 0.6758], ["Al", 0.7434, 0.6753, 0.849], ["N", 0.8298, 0.9692, 0.8095], ["Al", 0.5063, 0.2201, 0.9408], ["O", 0.4032, 0.0716, 0.8184], ["Al", 0.1679, 0.851, 0.6976], ["O", 0.647, 0.7773, 0.8559], ["N", 0.0606, 0.4995, 0.7349], ["N", 0.3676, 0.9642, 0.6935], ["Al", 0.9807, 0.1329, 0.8289], ["B", 0.7263, 0.2885, 0.712], ["B", 0.0397, 0.1945, 0.8975], ["B", 0.1567, 0.8982, 0.7586], ["B", 0.9828, 0.7155, 0.654], ["Al", 0.4532, 0.2796, 0.6995], ["Al", 0.3272, 0.1789, 0.8219], ["B", 0.7115, 0.7388, 0.7192], ["O", 0.4891, 0.0492, 0.8805], ["B", 0.6587, 0.6798, 0.7716], ["O", 0.1145, 0.0729, 0.8252], ["B", 0.4952, 0.7776, 0.6504], ["N", 0.3642, 0.7005, 0.9042], ["O", 0.631, 0.7463, 0.7473], ["O", 0.688, 0.3388, 0.6402], ["O", 0.5149, 0.8642, 0.6764], ["N", 0.0406, 0.7534, 0.9168], ["O", 0.5268, 0.8774, 0.7925], ["Al", 0.3852, 0.9249, 0.7997], ["B", 0.4442, 0.9456, 0.6692], ["Al", 0.654, 0.0106, 0.9477], ["B", 0.1657, 0.8642, 0.9336], ["Al", 0.0232, 0.3178, 0.6544], ["O", 0.8477, 0.7711, 0.7275], ["O", 0.2944, 0.191, 0.8604], ["O", 0.8011, 0.6814, 0.9613], ["B", 0.2688, 0.2634, 0.6518], ["Al", 0.9421, 0.8785, 0.8031], ["N", 0.3506, 0.6837, 0.6392], ["Al", 0.9779, 0.9801, 0.731], ["Al", 0.6423, 0.8936, 0.8249], ["O", 0.1181, 0.8023, 0.6395], ["Al", 0.6574, 0.6018, 0.662], ["N", 0.811, 0.3865, 0.6893], ["N", 0.6383, 0.8227, 0.6396], ["O", 0.1223, 0.5694, 0.9273], ["O", 0.5003, 0.5121, 0.9647], ["Al", 0.0263, 0.7704, 0.8722], ["B", 0.8744, 0.0848, 0.785], ["Al", 0.0285, 0.3665, 0.9404], ["O", 0.2647, 0.4605, 0.7439], ["N", 0.3142, 0.7052, 0.7497], ["O", 0.0281, 0.0272, 0.9637], ["O", 0.1242, 0.9654, 0.874], ["B", 0.2146, 0.6087, 0.6554], ["N", 0.1635, 0.7085, 0.8667], ["N", 0.3859, 0.3417, 0.8009], ["B", 0.2494, 0.7889, 0.7488], ["B", 0.5813, 0.058, 0.9026], ["O", 0.0841, 0.1779, 0.735], ["Al", 0.5139, 0.8299, 0.7531], ["N", 0.0643, 0.5061, 0.6432], ["O", 0.8201, 0.2826, 0.7353], ["O", 0.8425, 0.0491, 0.7564], ["B", 0.8198, 0.4243, 0.9504], ["O", 0.623, 0.151, 0.925], ["Al", 0.9207, 0.6974, 0.7527], ["O", 0.6729, 0.3518, 0.9631], ["O", 0.3685, 0.1771, 0.9661], ["B", 0.9177, 0.4385, 0.7444], ["B", 0.0109, 0.6068, 0.9224], ["Al", 0.5667, 0.7698, 0.8928], ["O", 0.3368, 0.1993, 0.637], ["O", 0.8315, 0.6652, 0.8803], ["O", 0.5135, 0.5154, 0.6376], ["O", 0.2257, 0.7725, 0.8125], ["O", 0.3285, 0.661, 0.9596], ["O", 0.5304, 0.573, 0.7833], ["B", 0.5115, 0.472, 0.8089], ["B", 0.2804, 0.6505, 0.9311], ["O", 0.0483, 0.3247, 0.6938], ["B", 0.4952, 0.0444, 0.7147], ["O", 0.8168, 0.136, 0.9639], ["O", 0.8578, 0.1828, 0.64], ["O", 0.8526, 0.5104, 0.7555], ["O", 0.0931, 0.1372, 0.9175], ["Al", 0.7146, 0.8968, 0.6766], ["N", 0.8795, 0.0263, 0.697], ["N", 0.5693, 0.1993, 0.7114], ["O", 0.6358, 0.034, 0.8435], ["O", 0.925, 0.774, 0.834], ["O", 0.4688, 0.9985, 0.6411], ["O", 0.2801, 0.9768, 0.9211], ["O", 0.5505, 0.977, 0.7318], ["O", 0.4009, 0.3405, 0.7315], ["O", 0.1649, 0.832, 0.9632], ["Al", 0.9211, 0.1846, 0.7227], ["O", 0.6072, 0.5245, 0.8306], ["O", 0.5008, 0.9902, 0.9661], ["O", 0.0108, 0.6891, 0.6831], ["N", 0.9307, 0.419, 0.9666], ["O", 0.9663, 0.2193, 0.7975], ["O", 0.6528, 0.8436, 0.9649], ["O", 0.453, 0.2614, 0.909], ["O", 0.0908, 0.9623, 0.7021], ["Al", 0.3756, 0.4067, 0.764], ["B", 0.2078, 0.5556, 0.7428], ["B", 0.7074, 0.3854, 0.6684], ["Al", 0.632, 0.6769, 0.9525], ["Al", 0.3249, 0.105, 0.8927], ["B", 0.1426, 0.0841, 0.8579], ["O", 0.2131, 0.6208, 0.6851], ["N", 0.119, 0.78, 0.7377], ["Al", 0.02, 0.5137, 0.6918], ["B", 0.09, 0.1569, 0.9484], ["O", 0.0396, 0.1497, 0.8671], ["B", 0.2502, 0.7614, 0.8407], ["B", 0.5059, 0.9724, 0.8566], ["O", 0.7883, 0.7067, 0.7814], ["O", 0.6616, 0.7017, 0.915], ["N", 0.8408, 0.6664, 0.6427], ["N", 0.6487, 0.7107, 0.6925], ["O", 0.629, 0.9556, 0.9073], ["Al", 0.2162, 0.3211, 0.7138], ["N", 0.047, 0.9202, 0.7689], ["Al", 0.828, 0.6615, 0.9191], ["O", 0.0095, 0.9999, 0.6401], ["N", 0.1787, 0.3128, 0.639], ["B", 0.3015, 0.7355, 0.8792]]}, "definitions": "The barrier for holes is the channel's valence edge less the insulator's, and that for electrons is the insulator's conduction edge less the channel's. By our own rule, the glass's valence edge passes over one filled level for every 20 anions, which in oxides usually puts it 0.2 to 0.7 eV under the highest, and with nitrogen can put it further. Its conduction edge passes over up to as many empty levels that are spread over fewer than ten atoms.", "run_times": ["r²SCAN and HSE06 on the channel's crystal (8 atoms): 8 s on 16 vCPUs (Intel Xeon).", "melt, quench and vibrations of the glass with PET-MAD, 6 runs (134 atoms): 3,518 to 6,356 s each on 4 vCPUs (AMD EPYC).", "r²SCAN relaxation of the glass in the DFT code, 6 runs (134 atoms): 129 to 418 s each on 16 vCPUs (AMD EPYC, Intel Xeon).", "levels of the glass in the DFT code, once with HSE06 and twice with dielectric-dependent PBE0, 6 runs (134 atoms): 173 to 423 s each on 16 vCPUs (AMD EPYC, Intel Xeon).", "melt and quench of the insulator on the channel with PET-MAD, 10 runs (303 atoms): 1,075 to 1,946 s each on 16 vCPUs (AMD EPYC, Intel Xeon).", "r²SCAN relaxation of the stack in the DFT code, 10 runs (399 atoms): 224 to 490 s each on 16 vCPUs (Intel Xeon)."]}